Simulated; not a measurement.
{"formula": "Zr6InGa", "space_group": "Pm-3", "property": "optical response and colour of a metal", "method": {"name": "r²SCAN", "program": "dft", "known_error": "In our tests on 21 metals, its reflectance near 633 nm missed the measured one by 4 percentage points in the median, but by 19 to 28 in copper, TiN and AuAl₂, and in an earlier test by 38 in VN."}, "notes": ["The spectrum is that of independent particles, without local fields or spin–orbit coupling. The free electrons' damping isn't calculated, but taken as 0.1 eV. The transitions between bands are smeared by 0.1 eV, and their lifetimes, which would smooth peaks and dips, are left out.", "A reflectance is a flat surface's at normal incidence, and the colour is that of its mirror reflection in daylight. They and ε are means over polarisations. The film is free-standing and has that mean ε, and the sunlight is AM1.5G. The sphere is far smaller than the wavelength, and a value for a range is a mean over photon energy.", "The lowest plasmon is taken as the first energy at which ε₁ rises through zero with an ε₂ under 2, or under 5 if that zero is sharp. The strongest peak of energy loss can lie far higher. Over 8 eV ε₁ often grazes zero, so the plasmon can be many eV wide, and another zero could have counted. Its energy hasn't been tested against measurement."], "caution": "The crystal's structure or ground state is in some doubt; see the notes after the results.", "values": {"unscreened_plasma_energy_of_free_electrons_eV": 3.58, "lowest_plasmon_eV": 15.82, "interband_onset_eV": null, "reflectance_percent": {"450 nm": 61, "550 nm": 59, "633 nm": 62, "650 nm": 62}, "permittivity_at_633_nm": {"ε1": -6.8, "ε2": 23}, "interband_ε2": {"0.5 eV": 112, "0.75 eV": 75, "1 eV": 47, "1.25 eV": 44, "1.5 eV": 29, "2 eV": 22, "3 eV": 11, "5 eV": 7.6}, "plasmonic_quality_−ε1/ε2_at_633_nm": 0.3, "colour_CIELAB": {"L*": 82, "a*": 2, "b*": 0, "C*": 2}, "sunlight_absorbed_by_an_opaque_piece_percent": 34, "daylight_through_a_10_nm_film_percent": 22, "absorption_of_a_small_sphere_in_water_um2_per_um3": {"400 to 700 nm": 16, "700 to 1350 nm": 4.1}, "mean_interband_ε2_from_800_to_2500_nm": 60}, "structure": {"cell": {"a": 5.575}, "sites": [["Zr", "6f", 0.253, 0, 0.5], ["In", "1a", 0, 0, 0], ["Ga", "1b", 0.5, 0.5, 0.5]], "relaxed_in": "r²SCAN", "starting_structure": "a calculated one from the Alexandria database"}, "ground_state": {"method": "r²SCAN", "program": "dft", "energy_above_hull_meV_per_atom": 52, "magnetic_order": "none"}, "notes_on_the_results": {"notes": ["The mean ε₁ first rises through zero at 0.39 eV, but with an ε₂ of 115 that is too damped to count as a plasmon. The lowest zero that is sharp, or has little loss, is the plasmon at 15.82 eV.", "Up to 8 eV, the mean ε₂ of the transitions between bands has a local peak of 9.1 at 6.2 eV. It is already over 1 at 0.3 eV, the lowest energy that is looked at, so no onset is given. A clear window, in which it stays under 1 just above the plasmon, is looked for only where the plasmon lies under 5 eV.", "The absorption of a small sphere of it in water has no strong, clear peak between 0.5 and 5 eV, but rises to 56 μm² per μm³ by 5 eV. The sphere's plasmon needs ε₁ near −3.5 and a small ε₂.", "The remaining notes are on the crystal's structure and ground state.", "Another structure of this formula, one from Alexandria in space group P4/mmm, lies 26 meV per atom below the crystal."]}, "run_times": {"this_property": ["r²SCAN single point with independent-particle optics (8 atoms, 432 k-points, 132 bands, k·p interpolation between the k-points): 56 s on 4 vCPUs (AMD EPYC)."]}}